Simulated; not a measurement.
{"formula": "BaMgRuIn2", "space_group": "P4/mmm", "property": "Mössbauer parameters", "of": {"nucleus": "99Ru"}, "method": {"name": "r²SCAN", "program": "dft", "known_error": "In our tests its isomer shifts missed 11 measured ones by 0.06 mm/s on average, of a range of 1.9."}, "notes": ["The parameters are for atoms at rest. Velocities are for the γ ray of 89.4 keV. The coupling is eQVzz, for the excited level's tabulated quadrupole moment Q of +231 mb (Stone, IAEA, INDC(NDS)-0833, 2021).", "The isomer shift is against Ru metal, from the density at the nucleus by a straight line that is fitted to the measured shifts of 11 sites. Four of those are complex ions, which we calculated in salts of our own choice. We haven't compared this nucleus's calculated couplings with measured ones.", "Spin–orbit coupling is left out, which can move the gradients at and beside In. In our tests it moved some heavy elements' by next to nothing, and Bi's in Bi₂Se₃ by over half."], "caution": "Some of these results are doubtful; see the notes after them.", "structure": {"cell": {"a": 5.19, "c": 5.112}, "sites": [["Ba", "1a", 0, 0, 0], ["Mg", "1c", 0.5, 0.5, 0], ["Ru", "1d", 0.5, 0.5, 0.5], ["In", "2e", 0, 0.5, 0.5]], "relaxed_in": "r²SCAN", "starting_structure": "a calculated one from the Alexandria database"}, "values": {"sites": {"Ru": {"isomer_shift_mm_per_s": -0.42, "quadrupole_coupling_mm_per_s": 0.03}}}, "ground_state": {"method": "r²SCAN", "program": "dft", "energy_above_hull_meV_per_atom": 103, "magnetic_order": "none"}, "notes_on_the_results": {"notes": ["At Ru, a coarser mesh of k-points changes the quadrupole coupling by 0.01 mm/s.", "So its gradient, in 10²¹ V/m², isn't given as a value: Vzz = +0.44 along c (towards a neighbouring Mg) and η = 0.", "By Löwdin's projections, Ru's d orbitals hold 7.77 electrons, and dxy + dx²−y² − (dxz + dyz)/2 − dz² is −0.35, with z along the axis of Vzz. These counts move charge from anions to cations, so they compare only between sites with like neighbours, and to about 0.03 electron. A positive imbalance makes Vzz more positive, but uneven p orbitals, which aren't counted, often outweigh it."]}, "run_times": {"this_property": ["r²SCAN single point with electric field gradients, 2 runs (5 atoms): 12 s (1,296 k-points) and 29 s (2,662 k-points) on 4 vCPUs.", "r²SCAN single point (5 atoms, 640 k-points): 10 s on 4 vCPUs (AMD EPYC).", "Together these used 3.4 vCPU-minutes."]}}